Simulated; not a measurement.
{"formula": "Ba2NiAs3", "space_group": "Fmmm", "property": "electric field gradients and quadrupole couplings", "method": {"name": "r²SCAN+rVV10", "program": "our DFT code", "known_error": "In our tests on 74 crystals, 83 quadrupole couplings of various elements lay typically 10% from the measured ones, and within 25% four times in five, though small ones can be far off."}, "notes": ["The gradients are for atoms at rest. Vzz is the tensor's principal value of largest size. A coupling is the size of eQVzz/h, for the isotope's tabulated quadrupole moment Q (Stone, IAEA, INDC(NDS)-0833, 2021). A site's number counts its element's sites in the structure's order.", "The gradient at Ni is less sure than the known error says. In our repeats of gradients over 0.3 × 10²¹ V/m² that passed our other checks, our DFT code's and VASP's sizes differed by over a quarter at 17 of 48 sites of Ni and 12 of 44 of Ir, against 4% of all others."], "caution": "Some of these results are doubtful; see the notes after them.", "values": {"sites": {"Ba1": {"Vzz_1e21_V_per_m2": -3.24, "asymmetry": 0.94, "isotope": "137Ba", "quadrupole_coupling_size_MHz": 18.5, "highest_NQR_line_MHz": 10.5}, "Ba2": {"Vzz_1e21_V_per_m2": 5.19, "asymmetry": 0.58, "isotope": "137Ba", "quadrupole_coupling_size_MHz": 29.6, "highest_NQR_line_MHz": 15.6}, "Ni": {"Vzz_1e21_V_per_m2": 5.06, "asymmetry": 0.12, "isotope": "61Ni", "quadrupole_coupling_size_MHz": 19.8, "highest_NQR_line_MHz": 9.93}, "As1": {"Vzz_1e21_V_per_m2": 31.7, "asymmetry": 0.02, "Vzz_axis": "along a", "isotope": "75As", "quadrupole_coupling_size_MHz": 238, "highest_NQR_line_MHz": 119}, "As2": {"Vzz_1e21_V_per_m2": 16.4, "asymmetry": 0.66, "Vzz_axis": "towards a neighbouring As", "isotope": "75As", "quadrupole_coupling_size_MHz": 123, "highest_NQR_line_MHz": 65.9}}}, "structure": {"cell": {"a": 9.25, "b": 9.3, "c": 14.679}, "sites": [["Ba", "8f", 0.25, 0.25, 0.25], ["Ba", "8h", 0, 0.2221, 0], ["Ni", "8i", 0, 0, 0.3312], ["As", "8i", 0, 0, 0.1777], ["As", "16n", 0.2058, 0, 0.4166]], "relaxed_in": "r²SCAN+rVV10", "starting_structure": "a calculated one from the Alexandria database"}, "ground_state": {"method": "r²SCAN+rVV10", "program": "our DFT code", "energy_above_hull_meV_per_atom": 114, "magnetic_order": "none"}, "notes_on_the_results": {"notes": ["By Löwdin's projections, As1's p orbital along the axis of Vzz holds 0.95 electrons, and the two across it 1.37 each on average; As2's p orbital along the axis of Vzz holds 1.01 electrons, and the two across it 1.30 each on average. These counts move charge from anions to cations, so they compare only between sites with like neighbours, and to about 0.03 electron. In our tests such counts followed large changes of a gradient, but not always those of about 10%.", "At Ba1, Ba2 and Ni, a coarser mesh of k-points may change the gradient by up to a quarter, or by 0.04 × 10²¹ V/m² where it is small.", "Where the asymmetry is near 1, Vzz's sign and axis say little."]}, "run_times": {"this_property": ["Our DFT code, r²SCAN+rVV10 single point with electric field gradients, 2 runs (12 atoms): 17 s (600 k-points) and 30 s (288 k-points) on 16 vCPUs.", "Our DFT code, r²SCAN+rVV10 single point (12 atoms, 288 k-points): 33 s on 16 vCPUs (Intel Xeon).", "Together these used 21 vCPU-minutes."]}}